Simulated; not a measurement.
{"formula": "Rb3Li3As2", "space_group": "R-3m", "property": "band gap", "method": {"name": "HSE06, without phonons or spin–orbit coupling, but for the values that name the coupling", "program": "dft", "known_error": "In our tests on 150 semiconductors to which it gave 1 to 4 eV, HSE06 missed the measured gap by 0.3 eV on average, and was up to about 1 eV too narrow in ionic ones."}, "notes": ["HSE06's band edges were sought on its k-mesh, at points where the ground state's bands lie at or near their edges, and where its own levels pointed to a narrower gap. So a place that symmetry doesn't fix is usually taken from those bands, and is only rough.", "Coordinates of k are in the reciprocal axes of the conventional cell."], "values": {"band_gap_eV": 1.52, "gap_type": "indirect", "valence_top_at": "near k = (0.12, 0.44, 1)", "conduction_bottom_at": "Γ", "least_direct_gap_eV": 1.83, "least_direct_gap_at": "Γ", "band_gap_with_spin_orbit_eV": 1.51}, "structure": {"cell": {"a": 6.158, "c": 22.237}, "sites": [["Rb", "3a", 0, 0, 0], ["Rb", "6c", 0, 0, 0.3989], ["Li", "9d", 0.5, 0, 0.5], ["As", "6c", 0, 0, 0.2438]], "relaxed_in": "r²SCAN+rVV10", "starting_structure": "a calculated one, made by putting other elements into a structure from the Materials Project or the Crystallography Open Database and relaxing it with the learned potential PET-OMat"}, "ground_state": {"method": "r²SCAN+rVV10", "program": "dft", "energy_above_hull_meV_per_atom": 30, "band_gap_eV": 1.3, "magnetic_order": "none"}, "notes_on_the_results": {"notes": ["The gap with spin–orbit coupling is HSE06's, less the 0.01 eV that the coupling takes from the gap in r²SCAN on this structure."]}, "run_times": {"this_property": ["HSE06 single point with band energies (8 atoms, 108 k-points, bands at 3 k-points): 22 s on 16 vCPUs (Intel Xeon).", "r²SCAN single point, 2 runs (8 atoms): 5 s (49 k-points) and 8 s (196 k-points) on 4 vCPUs (Intel Xeon).", "r²SCAN single point with band energies, 2 runs (8 atoms, 49 k-points): 6 s (bands at 11 k-points) and 12 s (bands at 49 k-points) on 4 vCPUs (Intel Xeon).", "r²SCAN+SOC single point with band energies (8 atoms, 49 k-points, with a search for the band edges over many further k-points): 10 s on 16 vCPUs (Intel Xeon).", "Together these used 11 vCPU-minutes.", "Of these, the runs added for a study of the band edges with spin–orbit coupling (methods run: r²SCAN, r²SCAN+SOC) used 4.7 vCPU-minutes.", "A calculation may also rest on runs that weren't added for it."]}}